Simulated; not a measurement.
{"formula": "ErNi4As2", "space_group": "P4_2/mnm", "property": "optical response and colour of a metal", "method": {"name": "r²SCAN", "program": "our DFT code", "known_error": "In our tests on 21 metals, its reflectance near 633 nm missed the measured one by 4 percentage points in the median, but by 19 to 28 in copper, TiN and AuAl₂, and in an earlier test by 38 in VN."}, "notes": ["The spectrum is that of independent particles, without local fields or spin–orbit coupling. The free electrons' damping isn't calculated, but taken as 0.1 eV. The transitions between bands are smeared by 0.1 eV, and their lifetimes, which would smooth peaks and dips, are left out.", "A reflectance is a flat surface's at normal incidence, and the colour is that of its mirror reflection in daylight. They and ε are means over polarisations. The film is free-standing and has that mean ε, and the sunlight is AM1.5G. The sphere is far smaller than the wavelength, and a value for a range is a mean over photon energy.", "The 4f electrons of Er are held in the core, so every transition from or to them is missing.", "The lowest plasmon is taken as the first energy at which ε₁ rises through zero with an ε₂ under 2, or under 5 if that zero is sharp. The strongest peak of energy loss can lie far higher. Over 8 eV ε₁ often grazes zero, so the plasmon can be many eV wide, and another zero could have counted. Its energy hasn't been tested against measurement.", "The remaining notes are on the crystal's structure and ground state.", "Er is calculated as trivalent, with its 4f electrons held in the core, so their moment and levels are left out. Its PAW file is pslibrary's, regenerated with an added f projector that was set by agreement with VASP."], "values": {"unscreened_plasma_energy_of_free_electrons_eV": 2.97, "least_unscreened_plasma_energy_over_polarisations_eV": 2.56, "polarisation_of_plasmon_and_onset": "along c", "lowest_plasmon_eV": 18.94, "interband_onset_eV": null, "reflectance_percent": {"450 nm": 44, "550 nm": 47, "633 nm": 53, "650 nm": 53}, "permittivity_at_633_nm": {"ε1": -2.2, "ε2": 15}, "interband_ε2": {"0.5 eV": 99, "0.75 eV": 57, "1 eV": 28, "1.25 eV": 24, "1.5 eV": 19, "2 eV": 14, "3 eV": 9.7, "5 eV": 8.5}, "plasmonic_quality_−ε1/ε2_at_633_nm": 0.15, "colour_CIELAB": {"L*": 75, "a*": 3, "b*": 5, "C*": 6}, "sunlight_absorbed_by_an_opaque_piece_percent": 43, "daylight_through_a_10_nm_film_percent": 34, "width_of_hyperbolic_range_eV": 0.0, "absorption_of_a_small_sphere_in_water_um2_per_um3": {"400 to 700 nm": 21, "700 to 1350 nm": 6.6}, "mean_interband_ε2_from_800_to_2500_nm": 41}, "structure": {"cell": {"a": 7.169, "c": 3.726}, "sites": [["Er", "2a", 0, 0, 0], ["Ni", "8i", 0.1544, 0.5879, 0], ["As", "4f", 0.2819, 0.2819, 0]], "relaxed_in": "r²SCAN", "starting_structure": "a measured one from the Crystallography Open Database"}, "ground_state": {"method": "r²SCAN", "program": "our DFT code", "energy_above_hull_meV_per_atom": 0, "magnetic_order_without_4f_moments": "none"}, "notes_on_the_results": {"notes": ["The free electrons' plasma energy is 2.97 eV (2.6 across c and 3.6 along c). The plasmon is given for light polarised along c, where the crystal conducts best. That polarisation's ε₁ first rises through zero at 2.34 eV, but with an ε₂ of 8.8 that is too damped to count as a plasmon. The lowest zero that is sharp, or has little loss, is the plasmon at 18.94 eV.", "Up to 8 eV, the mean ε₂ of the transitions between bands has a local peak of 9.1 at 5.2 eV. For light polarised along c, the ε₂ of the transitions between bands is already over 1 at 0.3 eV, the lowest energy that is looked at, so no onset is given. A clear window, in which it stays under 1 just above the plasmon, is looked for only where the plasmon lies under 5 eV.", "At 633 nm, depending on the polarisation, it reflects 50% across c and 57% along c, a contrast of 7 points.", "Between 0.5 and 5 eV, a small sphere of it in water absorbs with its most prominent peak at 3.88 eV, where its cross-section for each volume is 42 μm² per μm³ and ε is 0.70 + 6.9i for the polarisation that absorbs most. The sphere's plasmon needs ε₁ near −3.5 and a small ε₂.", "From 2.34 eV to 3.06 eV, ε₁ is negative for one polarisation and positive for another, and that is the widest of several such stretches. But to count as hyperbolic it has to be larger in size than ε₂ in both, and no such range is 0.05 eV wide. Within that stretch it comes nearest at 2.44 eV, where ε is −1.1 + 13i across c and 1.5 + 8.7i along c."]}, "run_times": {"this_property": ["Our DFT code, r²SCAN single point with independent-particle optics (14 atoms, 300 k-points, 110 empty bands, k·p interpolation between the k-points): 37 min on 4 vCPUs (AMD EPYC)."]}}